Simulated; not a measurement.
{"formula": "Sr2NiReO6", "space_group": "I4/m", "property": "relaxed structure and formation energy", "method": {"name": "r²SCAN", "program": "dft", "known_error": "On oxides and halides in our tests, it missed measured formation enthalpies by 0.07 eV per atom and volumes by 1% on average."}, "notes": ["A learned potential took the relaxation's first steps, and DFT finished it. No distortion of lower symmetry was looked for, except any that an order of spins or orbitals brings, so the crystal may be unstable against one.", "The values with spin–orbit coupling rest on a further run, with no atom moved and the spins started along c. All the others leave it out.", "The hull is built from a list of measured and predicted phases of these elements, in the same method. Most of those were relaxed by a learned potential and then loosely by DFT, which in a few left the potential's cell as it was.", "In our tests the cohesive energies of 22 transition metals missed by 0.4 eV per atom on average, and a compound carries its elements' errors in proportion.", "A label such as O1 counts that element's sites, in the structure's order.", "Our list of phases has no other structure of this formula, so none was compared.", "Without a U, r²SCAN can turn an insulating oxide or halide with moments into a metal.", "The magnetic orders were compared without spin–orbit coupling, which is strong on Re, and can change which is lowest.", "r²SCAN can give a metal moments that are too large, or that the real one lacks, and can choose the wrong order."], "caution": "Some of these results are doubtful; see the notes after them.", "structure": {"cell": {"a": 5.502, "c": 8.001}, "sites": [["Sr", "4d", 0, 0.5, 0.25], ["Ni", "2a", 0, 0, 0], ["Re", "2b", 0, 0, 0.5], ["O", "4e", 0, 0, 0.2571], ["O", "8h", 0.2228, 0.2935, 0]], "relaxed_in": "r²SCAN", "before_relaxation": {"source": "a measured one from the Crystallography Open Database", "space_group": "I4/m", "cell": {"a": 5.545, "c": 7.918}, "sites": [["Sr", "4d", 0, 0.5, 0.25], ["Ni", "2a", 0, 0, 0], ["Re", "2b", 0, 0, 0.5], ["O", "4e", 0, 0, 0.2571], ["O", "8h", 0.2277, 0.2861, 0]]}}, "values": {"formation_energy_eV_per_atom": -2.329, "energy_above_hull_meV_per_atom": 8, "cohesive_energy_eV_per_atom": 5.61, "band_gap_eV": 0.0, "states_at_fermi_level_per_eV_per_atom": 0.22, "unenhanced_sommerfeld_coefficient_mJ_per_K2_per_mol_of_atoms": 0.52, "density_g_per_cm3": 7.08, "volume_Å3_per_atom": 12.11, "magnetic_order": "ferromagnetic", "kind_of_order_is_decided_in_this_method": false, "net_moment_μB_per_formula_unit": 3.0, "formation_energy_with_spin_orbit_eV_per_atom": -2.327, "band_gap_with_spin_orbit_eV": 0.0, "states_at_fermi_level_with_spin_orbit_per_eV_per_atom": 0.25, "dimensions_of_bonding": 3, "is_polar": false, "nearest_neighbours_Å": {"Re–O": 1.9, "Ni–O": 2.03, "Sr–O": 2.61}, "neighbours": {"Sr": "12 O (4 at 2.61, 4 at 2.75 and 4 at 2.99 Å) [SrO₁₂ cuboctahedron]", "Ni": "6 O (4 at 2.03 and 2 at 2.06 Å) [NiO₆ octahedron]", "Re": "6 O (4 at 1.90 and 2 at 1.94 Å) [ReO₆ octahedron]", "O1": "1 Re at 1.94 Å, 1 Ni at 2.06 Å (Re–O–Ni 180°) and 4 Sr at 2.75 Å", "O2": "1 Re at 1.90 Å, 1 Ni at 2.03 Å (Re–O–Ni 164°) and 4 Sr (2 at 2.61 and 2 at 2.99 Å)"}, "shortest_distances_of_other_pairs_Å": {"Sr–Ni": 3.4, "Sr–Re": 3.4, "Sr–Sr": 3.89, "Ni–Re": 3.89}, "lowest_mixture_of_other_formulas": [{"formula": "Sr4NiRe2O12", "space_group": "R-3m", "share_of_atoms": 0.95, "formation_energy_eV_per_atom": -2.459, "structure_is_from": "the Materials Project"}, {"formula": "Ni", "share_of_atoms": 0.05}], "energy_above_that_mixture_meV_per_atom": 8}, "measured": ["Measured at an unlisted temperature: a = 5.545 Å and c = 7.918 Å (European Journal of Inorganic Chemistry, page 588, 2008; COD 4031262). The relaxed volume is 0.5% smaller. In the measured cell, the relaxed fractional coordinates put every atom within 0.05 Å of its measured place.", "Measured: volume 12.17 Å³/atom (diffraction)."], "notes_on_the_results": {"notes": ["The states at the Fermi level are averaged over about 0.1 eV. Its bands overlap so little that this average may be what gives it most of them, so they and the Sommerfeld coefficient are only rough.", "The formation energy is relative to fcc Sr (ferromagnetic in r²SCAN, unlike the real metal; the moments lower it by about 8 meV per atom), ferromagnetic fcc Ni, hcp Re and O₂ molecules.", "The relaxed crystal is itself among the listed phases, one from the Materials Project, and the Materials Project or the COD lists a sample in its space group.", "The magnetic order is undecided, since the lowest states are too close to rank with confidence.", "A distortion to a lower symmetry strains the crystal by up to 0.6% and shifts atoms by up to 0.01 Å, which is averaged out in the structure that is given.", "It has no gap, as the valence and conduction bands overlap, by at least 0.14 eV.", "With spin–orbit coupling it has no gap, as the valence and conduction bands, of both spins together, overlap by at least 0.10 eV. Without it there is none, as they overlap by at least 0.14 eV. The two overlaps come from different k-points, so a change in them needn't all be the coupling's."]}, "run_times": {"relaxation_and_ground_state": ["r²SCAN single point, 9 runs (10 atoms): from 10 s (6×6×6 k-mesh, light settings) to 65 s (144 k-points, spin-polarised, light settings) on 4 vCPUs, summing to 5.9 min.", "r²SCAN single point, 16 runs (spin-polarised): from 14 s (20 atoms, 108 k-points, light settings) to 2.7 min (20 atoms, 500 k-points) on 16 vCPUs, summing to 14 min.", "r²SCAN relaxation, 4 runs (spin-polarised): from 35 s (10 atoms, 300 k-points, 2 steps) to 4.6 min (20 atoms, 150 k-points, 8 steps) on 16 vCPUs (AMD EPYC), summing to 11 min.", "r²SCAN single point with band energies, 3 runs (10 atoms, 9×9×9 k-mesh, spin-polarised): from 58 s (bands at 476 k-points) to 69 s (bands at 17 k-points) on 16 vCPUs (AMD EPYC), summing to 3.2 min.", "r²SCAN single point with density of states (10 atoms, 192 k-points, 1,536-point k-mesh for the density of states, spin-polarised): 41 s on 16 vCPUs (AMD EPYC).", "r²SCAN+SOC single point with density of states (10 atoms, 192 k-points, 1,536-point k-mesh for the density of states): 4.0 min on 16 vCPUs (AMD EPYC).", "r²SCAN+SOC single point with band energies (10 atoms, 192 k-points, bands at 18 k-points): 1.7 min on 16 vCPUs (AMD EPYC).", "Together these used 9.6 vCPU-hours."]}}